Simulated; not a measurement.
{"formula": "Li3Ni2RuO6", "space_group": "C2/m", "property": "refractive index and optical absorption", "method": {"name": "r²SCAN+U by independent particles, moved to HSE06's gap, without excitons, local fields, phonons or spin–orbit coupling", "program": "dft", "known_error": "We have no test on magnets, and in our tests on 54 other crystals with direct gaps over 1.2 eV, it missed the refractive index measured below the gap by 3% on average."}, "notes": ["In a magnet one shift for all transitions is crude, and those within an ion's own shell, which colour many such crystals, are missing.", "The onsets share the error of HSE06's gap. In our tests on 44 magnetic insulators of 3d metals, HSE06 missed the measured gap, mostly an edge of absorption, by 0.7 eV on average, and was usually too wide.", "The remaining notes are on the crystal's structure and ground state.", "r²SCAN+U can choose the wrong magnetic order, or give one to a crystal that really has none."], "caution": "Some of these results are doubtful; see the notes after them.", "structure": {"cell": {"a": 5.123, "b": 8.864, "c": 5.071, "beta": 109.84}, "sites": [["Li", "2a", 0, 0, 0], ["Li", "4g", 0, 0.3313, 0], ["Ni", "4h", 0, 0.1667, 0.5], ["Ru", "2d", 0, 0.5, 0.5], ["O", "4i", 0.2591, 0, 0.7288], ["O", "8j", 0.2366, 0.341, 0.733]], "relaxed_in": "r²SCAN+U (U = 2.4 eV on Ni)", "starting_structure": "a calculated one from the Alexandria database"}, "values": {"refractive_index_at_long_wavelengths": 2.39, "electronic_permittivity": 5.72, "refractive_index_at_589_nm": 3.06, "refractive_index_at_589_nm_by_polarisation": {"perpendicular to the ab plane": 2.42, "along b": 3.25, "along a": 3.41}, "birefringence_at_long_wavelengths": 0.308, "birefringence_at_589_nm": 0.992, "abbe_number": null, "onset_of_direct_absorption_at_1_per_μm_eV": 2.16, "onset_above_band_gap_eV": 0.22, "onset_of_direct_absorption_at_10_per_μm_eV": 2.25, "direct_absorption_at_589_nm_per_μm": 0, "efficiency_of_an_ideal_solar_cell_0.5_μm_thick_by_direct_absorption_percent": 16.9}, "ground_state": {"method": "r²SCAN+U", "program": "dft", "energy_above_hull_meV_per_atom": 0, "magnetic_order": "antiferromagnetic"}, "notes_on_the_results": {"notes": ["Every transition is moved up by 0.96 eV, which makes the least direct gap 2.16 eV, as in HSE06. The band gap in HSE06 is 1.94 eV, and without phonons nothing is absorbed between the two.", "The transition across r²SCAN+U's least direct gap is forbidden or nearly so: its Kane energy 2|p|²/m is under 0.01 eV. No transition at that point up to 3.0 eV higher has a mean Kane energy of 1 eV. But absorption is strong just above that gap, so the transition across the least direct gap doesn't describe the edge.", "Some polarisation reaches 1 per μm at 2.16 eV, and at 2.27 eV all of them do, a spread of 0.10 eV. The first polarisation lies along a and the last perpendicular to the ab plane, 89° apart.", "Up to 9 eV, the mean ε₂, smoothed by 0.1 eV, has peaks of 6.9 at 2.4 eV, 2.4 at 3.9 eV, 4.3 at 5.9 eV and 7.4 at 7.0 eV.", "The mean index doesn't rise from 656 nm to 486, where it is 2.75 and 2.45, so it has no Abbe number.", "Sunlight (AM1.5G) offers 15.9 mA/cm² above the band gap of 1.94 eV, of which a film 500 nm thick on a mirror, with no reflection at its front, absorbs 11.2 by direct transitions. With only the radiative loss of a perfect absorber with that gap, a film's efficiency would be 16.9%.", "HSE06 can hold up moments and open a false gap in a compound of a 4d or 5d metal that is really a metal, as many ruthenates and molybdates are.", "The remaining notes are on the crystal's structure and ground state.", "The crystal has moments on Ru, which has no U, and in our tests on such compounds the gap in r²SCAN+U was typically a third of HSE06's.", "The ground state leaves out spin–orbit coupling, which is strong on Ru, and can change or remove the moments, and with them the order and any gap."]}, "run_times": {"this_property": ["HSE06 single point with band energies (24 atoms, 32 k-points, bands at 6 k-points, spin-polarised): 37 s on 16 vCPUs (AMD EPYC).", "r²SCAN+U single point with independent-particle optics (24 atoms, 225 k-points, 183 bands, k·p interpolation between the k-points, spin-polarised): 1.9 min on 16 vCPUs (Intel Xeon).", "r²SCAN+U single point with independent-particle optics (24 atoms, 225 k-points, 1 k-point for the optics, 59 empty bands, spin-polarised): 67 s on 16 vCPUs (AMD EPYC).", "Together these used 58 vCPU-minutes."]}}